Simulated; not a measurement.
{"formula": "K6SrCl8", "space_group": "Fm-3m", "property": "refractive index and optical absorption", "method": {"name": "r²SCAN+rVV10 by independent particles, moved to HSE06's gap, without excitons, local fields, phonons or spin–orbit coupling", "program": "dft", "known_error": "In our tests on 54 crystals with direct gaps over 1.2 eV, it missed the refractive index measured below the gap by 3% on average, while Abbe numbers were about a quarter too high, and absorption near the edge was often only half the measured."}, "notes": ["The onsets rest on HSE06's gap, which is too narrow in such halides, and leave out excitons, which lower a real edge and so take back part of that error. In our tests on five, that gap lay from 1.5 eV under the measured edge of absorption to 0.3 above it.", "The remaining notes are on the crystal's structure and ground state.", "The gap of a halide in r²SCAN+rVV10 is typically 25 to 35% too narrow, by our tests."], "values": {"refractive_index_at_long_wavelengths": 1.53, "electronic_permittivity": 2.35, "refractive_index_at_589_nm": 1.55, "abbe_number": 50, "onset_of_direct_absorption_at_1_per_μm_eV": 6.7, "onset_above_band_gap_eV": 0.01, "onset_of_direct_absorption_at_10_per_μm_eV": 7.41, "direct_absorption_at_589_nm_per_μm": 0, "efficiency_of_an_ideal_solar_cell_0.5_μm_thick_by_direct_absorption_percent": 0.0}, "structure": {"cell": {"a": 12.483}, "sites": [["K", "24d", 0, 0.25, 0.25], ["Sr", "4a", 0, 0, 0], ["Cl", "8c", 0.25, 0.25, 0.25], ["Cl", "24e", 0.2302, 0, 0]], "relaxed_in": "r²SCAN+rVV10", "starting_structure": "a calculated one from the Alexandria database"}, "ground_state": {"method": "r²SCAN+rVV10", "program": "dft", "energy_above_hull_meV_per_atom": 23, "magnetic_order": "none"}, "notes_on_the_results": {"notes": ["Every transition is moved up by 0.77 eV, which makes the least direct gap 6.69 eV, as in HSE06. That is also its band gap.", "The transition across r²SCAN+rVV10's least direct gap, at Γ, is allowed: its Kane energy 2|p|²/m is 6.69 eV, as a mean over polarisations. That is summed over the 3 transitions within about 0.03 eV of the lowest.", "Up to 14 eV, the mean ε₂, smoothed by 0.1 eV, has peaks of 2.6 at 8.3 eV, 3.6 at 9.5 eV and 3.2 at 12.0 eV."]}, "run_times": {"this_property": ["HSE06 single point with band energies (15 atoms, 16 k-points, bands at 2 k-points): 22 s on 16 vCPUs (Intel Xeon).", "r²SCAN+rVV10 single point with independent-particle optics (15 atoms, 4×4×4 k-mesh, 157 bands, k·p interpolation between the k-points): 28 s on 4 vCPUs (AMD EPYC).", "r²SCAN+rVV10 single point with independent-particle optics (15 atoms, 4×4×4 k-mesh, 1 k-point for the optics, 57 empty bands): 17 s on 4 vCPUs (AMD EPYC).", "Together these used 8.9 vCPU-minutes."]}}